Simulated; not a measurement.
{"formula": "Mg2HgTe3", "space_group": "Cc", "property": "piezoelectric response", "method": {"name": "r²SCAN+rVV10, from the Berry phases and stresses of strained cells, the Born charges and the vibrations at Γ, at 0 K, with the response to a field in r²SCAN", "program": "dft", "known_error": "In our tests of r²SCAN on three crystals like wurtzite, d₃₃ was 2 to 20% from the measured one, and a soft crystal's coefficients, or those whose electrons' and atoms' parts largely cancel, can be much further off."}, "notes": ["The coefficients are the independent ones of one domain, in Voigt's notation, with x along a and y in the plane of a and b. e is for a held strain, and d for a free crystal.", "The values leave out spin–orbit coupling.", "The remaining notes are on the crystal's structure and ground state.", "The gap in r²SCAN+rVV10 is typically 20 to 30% too narrow, by our tests.", "With spin–orbit coupling a gap in r²SCAN+rVV10 is usually too narrow, so it needn't be nearer the real one than the gap without."], "caution": "Some of these results are doubtful; see the notes after them.", "structure": {"cell": {"a": 7.917, "b": 13.709, "c": 7.936, "beta": 109.59}, "sites": [["Mg", "4a", 0, 0.0827, 0], ["Mg", "4a", 0.0044, 0.2496, 0.5006], ["Hg", "4a", 0.0025, 0.4159, 0.9991], ["Te", "4a", 0.3739, 0.0854, 0.1207], ["Te", "4a", 0.3771, 0.253, 0.6286], ["Te", "4a", 0.3832, 0.4161, 0.128]], "relaxed_in": "r²SCAN+rVV10", "starting_structure": "a calculated one from the Alexandria database"}, "values": {"largest_longitudinal_e_C_per_m2": 0.16, "largest_longitudinal_d_pC_per_N": 4.2, "largest_shear_d_pC_per_N": 7.2, "size_of_hydrostatic_d_pC_per_N": 0.2, "largest_longitudinal_g_mV_m_per_N": 45.9, "largest_thickness_coupling_k2_percent": 0.4, "largest_shear_thickness_coupling_k2_percent": 1.0, "largest_clamped_film_e31f_C_per_m2": 0.15, "largest_harvesting_figure_GPa": 0.2, "e_C_per_m2": {"e11": 0.11, "e12": -0.09, "e13": -0.01, "e15": 0.08, "e24": 0.09, "e26": -0.1, "e31": 0.08, "e32": 0.07, "e33": -0.13, "e35": 0.01}, "d_pC_per_N": {"d11": 2.8, "d12": -2.5, "d13": -0.2, "d15": 4.5, "d24": 5.6, "d26": -4.5, "d31": 2.0, "d32": 1.8, "d33": -3.6, "d35": 0.7}, "elastic_constants_GPa": {"C11": 60.5, "C12": 30.9, "C13": 27.6, "C22": 60.7, "C23": 27.7, "C33": 65.3, "C44": 11.2, "C55": 11.3, "C66": 14.9, "C15": 5.0, "C25": -5.3, "C35": -0.3, "C46": -5.2}}, "ground_state": {"method": "r²SCAN+rVV10", "program": "dft", "energy_above_hull_meV_per_atom": 12, "magnetic_order": "none"}, "notes_on_the_results": {"notes": ["The longitudinal e is largest in size along (x, y, z) = (0.94, 0.00, 0.35), at +0.16 C/m². Of that, −0.63 comes from the electrons with the atoms held, and +0.79 from the atoms' shifts.", "A plate's most nearly longitudinal thickness vibration has a coupling k² of up to 0.4%, with the plate's normal along (x, y, z) = (0.93, 0.00, 0.36). Along it, the static permittivity with the cell held is 10.3, and the stiffness against stretching is 64 GPa. A shear thickness vibration's k² is up to 1.0%, with the normal along (x, y, z) = (0.57, 0.00, 0.82). Its motion is along (x, y, z) = (0.83, 0.00, −0.56), with an e of 0.13 C/m² in size and a stiffness at zero field of 18.6 GPa. The static permittivity along that normal is 10.5.", "In a film that its substrate holds in the plane, the transverse coefficient e₃₁,f, which is the charge on its faces for a stretch in the plane, is up to 0.15 C/m² in size, with the film's normal along (x, y, z) = (0.94, 0.00, 0.34). With that normal, e₃₁,f is −0.15 C/m² for a stretch along (x, y, z) = (−0.34, 0.00, 0.94), against −0.13 for one across that. Of the −0.15, +0.59 comes from the electrons with the atoms held, and −0.74 from the atoms' shifts. The harvesting figure e₃₁,f²/ε is up to 0.2 GPa, with the normal along (x, y, z) = (0.94, 0.00, 0.34), where the film's relative permittivity is 10.3.", "In size, the largest longitudinal d is 4.2 pC/N, along (x, y, z) = (0.93, 0.00, 0.36). The largest voltage coefficient g of a plate with electrodes on its faces, which is d over the free crystal's permittivity, both along its normal, is 45.9 mV m/N, along (x, y, z) = (0.93, 0.00, 0.37). The largest shear coefficient of any cut is 7.2 pC/N in size, with the field along b, and the shear in a plane that contains the field. The hydrostatic coefficient, which is the polarisation that an equal pressure on all sides gives, is 0.2 pC/N in size.", "The electrons' and the atoms' parts largely cancel, so e and the figures that follow from it are rough."]}, "run_times": {"this_property": ["r²SCAN+rVV10 finite-difference Γ-point phonons with their ground state (12 atoms, 36 k-points): 3.0 min on 16 vCPUs (AMD EPYC).", "r²SCAN DFPT permittivity and Born charges with their ground state (12 atoms, 36 k-points, 6×6×6 k-mesh for the density and further k-points of its own for the field's response): 8 s on one H100 GPU.", "r²SCAN+rVV10 single point with Berry-phase polarisation, 9 runs (12 atoms, 5×5×5 k-mesh): 68 s to 2.0 min each on 16 vCPUs (AMD EPYC), summing to 14 min.", "Together these used 4.4 vCPU-hours and 8 s of an H100."]}}